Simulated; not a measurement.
{"material": "amorphous Mg₃₆Al₃₃Si₃₁ oxide", "family": "silicate glasses and oxynitrides", "design": {"base": "Si", "second": "Al", "second_percent": 33, "third": "Mg", "third_percent": 36, "fourth": null, "fourth_percent": 0, "nitrogen": 0}, "nominal_atomic_percent": {"Al": 13.33, "Mg": 14.55, "O": 59.6, "Si": 12.53}, "method": "One cell of this glass, which learned potentials quenched from the melt and DFT then relaxed. One cell's values scatter about the glass's. Springs kept the hot anions from pairing. So fast a quench leaves more disorder than a real glass has, and the composition may really crystallise or unmix. VASP then calculated the cells in r²SCAN+rVV10 at one k-point, without spin. A cell counts as relaxed if no force is over 0.15 eV/Å. A learned potential proposes how the ions follow a strain or a field, and directions in which it slides are pinned. That can leave one cell's modulus a fifth too high. The moduli are Voigt's averages, an upper bound. Neighbours are counted within 1.32 times the cation's usual distance to its three nearest anions, and their means are over the cations. The mean bond length averages each kind of bond's median. The formation energy is from the elements' crystals and molecules, whose runs had their own cutoff and k-meshes, with no correction. The electrons' responses are plain r²SCAN's. The spectrum is of independent electrons on a finer mesh, with the empty bands raised by HSE06's shift. Tauc's line is fitted where α is 30,000 to 200,000 per cm, and no gap is given where it ends well below the cells' lowest transitions. The index is at 633 nm, from ε∞ in a finite field, with that spectrum's dispersion.", "check_against_measurements": {"summary": "Against measurements on dense films and bulk glasses of oxides and oxynitrides, this method's mean error, and its root-mean-square error in a change, were: density 1% low and 5% (45 cases); Young's modulus 18% low and 21% (29 cases); index 1% high and 3% (34 cases); dielectric constant κ 3% low and 37% (76 cases); Tauc gap 13% low and 23% (31 cases, and 1 with no value). Over amorphous materials of all sorts, they were 1% high and 2% for 50 bond lengths, and 1% high and 13% for 53 coordination numbers. No formation energy or thermal conductivity was compared.", "properties": {"density": {"bar": "met", "least_change_taken_as_resolved": "12%"}, "Young's modulus": {"bar": "missed, with an error in a change of 21% (23% among films), against a bar of 11% and 64% for predicting no change", "least_change_taken_as_resolved": "26%"}, "refractive index": {"bar": "missed, with an error in a change of 4.1% among films, against a bar of 3.5% and 19% for predicting no change", "least_change_taken_as_resolved": "7%"}, "dielectric constant κ": {"bar": "missed, with an error in a change of 37% (45% among films), against a bar of 15% and 90% for predicting no change", "least_change_taken_as_resolved": "57%"}, "Tauc gap": {"bar": "missed, with an error in a change of 23%, against a bar of 9% and 39% for predicting no change", "least_change_taken_as_resolved": "26%"}, "mean bond length": {"bar": "missed, with an error in a change of 2.7% among films, against a bar of 2% and 22% for predicting no change", "least_change_taken_as_resolved": "4%"}, "mean coordination number": {"bar": "missed, with an error in a change of 13% (15% among films), against a bar of 10% and 69% for predicting no change", "least_change_taken_as_resolved": "17%"}}}, "atoms_in_the_cell": {"Al": 12, "Mg": 15, "O": 59, "Si": 13}, "density_g_per_cm3": 2.781, "youngs_modulus_gpa": 104.176, "mean_coordination": 4.275, "mean_bond_length_angstrom": 1.823, "formation_energy_ev_per_atom": -3.054, "bulk_modulus_gpa": 79.311, "shear_modulus_gpa": 40.66, "failures": [], "structure_from_the_learned_potential": {"cubic_cell_side_angstrom": 10.65, "positions_angstrom": {"Al": [[4.319, 9.82, 0.073], [10.567, 1.569, 1.992], [6.571, 4.676, 3.561], [5.563, 4.485, 10.226], [9.977, 5.161, 8.051], [3.756, 6.058, 1.38], [6.698, 9.657, 2.139], [7.577, 4.492, 6.402], [1.262, 8.996, 8.206], [8.36, 0.71, 4.303], [3.278, 2.165, 5.919], [0.128, 3.194, 10.213]], "Mg": [[10.52, 10.532, 9.958], [7.786, 1.937, 1.436], [0.69, 6.739, 10.622], [6.212, 1.91, 6.577], [9.598, 2.047, 7.023], [7.887, 2.949, 9.174], [7.762, 7.457, 7.56], [5.186, 0.717, 4.208], [1.93, 7.022, 6.306], [5.996, 9.734, 6.729], [9.518, 3.71, 4.047], [5.917, 7.713, 10.282], [3.111, 1.99, 0.822], [1.221, 9.084, 1.314], [3.188, 5.28, 4.343]], "O": [[9.796, 3.546, 8.81], [1.415, 2.607, 2.011], [9.433, 0.516, 8.357], [4.437, 3.645, 0.809], [6.902, 6.287, 3.143], [5.221, 9.595, 3.13], [2.292, 0.847, 5.298], [2.35, 3.694, 5.501], [3.921, 7.289, 2.6], [4.305, 0.872, 10.26], [9.46, 0.353, 5.764], [6.896, 0.635, 5.228], [10.226, 3.548, 5.767], [0.264, 0.069, 1.268], [7.771, 2.931, 7.192], [9.648, 2.368, 0.654], [7.408, 4.688, 10.081], [9.804, 6.059, 9.557], [6.661, 3.358, 2.272], [6.964, 1.597, 10.363], [0.783, 4.602, 0.41], [5.266, 6.027, 0.432], [3.369, 1.945, 7.695], [7.519, 0.45, 2.671], [9.496, 1.869, 3.375], [4.367, 1.766, 2.513], [7.978, 8.534, 2.333], [4.848, 2.345, 5.309], [2.073, 7.359, 8.288], [9.442, 6.792, 3.679], [4.154, 8.453, 9.587], [2.718, 6.487, 10.627], [8.626, 5.717, 7.112], [4.422, 10.109, 5.684], [0.92, 5.152, 7.27], [0.138, 4.783, 2.944], [0.753, 7.268, 1.963], [8.658, 6.271, 1.19], [5.885, 0.658, 8.088], [1.574, 0.069, 8.662], [4.812, 4.433, 3.41], [5.827, 7.684, 7.087], [5.5, 3.131, 9.08], [1.658, 2.287, 9.889], [2.073, 9.033, 6.486], [4.38, 6.027, 8.519], [2.623, 4.996, 2.308], [7.559, 7.251, 9.524], [5.938, 9.401, 0.576], [2.674, 9.244, 3.93], [3.184, 9.536, 1.405], [0.729, 8.713, 10.047], [1.374, 6.428, 4.522], [3.734, 6.336, 5.924], [0.956, 2.39, 7.37], [7.859, 9.294, 7.06], [5.964, 5.094, 6.577], [10.317, 8.852, 7.458], [7.759, 4.152, 4.685]], "Si": [[1.281, 4.229, 1.9], [8.321, 6.057, 10.273], [1.022, 3.761, 6.415], [9.265, 10.047, 7.134], [1.99, 1.606, 8.404], [0.341, 6.473, 3.31], [3.8, 8.871, 2.83], [8.214, 7.001, 2.603], [5.619, 1.514, 9.421], [4.989, 6.316, 6.932], [3.328, 7.072, 9.239], [5.006, 3.208, 2.301], [2.842, 9.982, 5.428]]}}, "structure_relaxed_by_dft": {"cubic_cell_side_angstrom": 10.605, "positions_angstrom": {"Al": [[4.273, 9.803, 0.051], [10.521, 1.535, 1.997], [6.537, 4.687, 3.538], [5.469, 4.599, 10.036], [9.933, 5.138, 8.029], [3.804, 5.938, 1.417], [6.662, 9.652, 2.114], [7.575, 4.455, 6.354], [1.312, 8.927, 8.187], [8.334, 0.7, 4.309], [3.254, 2.153, 5.845], [0.112, 3.172, 10.176]], "Mg": [[10.473, 10.424, 9.902], [7.738, 1.95, 1.419], [0.731, 6.674, 10.583], [6.146, 1.907, 6.543], [9.551, 2.025, 7.02], [7.805, 2.966, 9.122], [7.721, 7.415, 7.546], [5.198, 0.723, 4.152], [1.907, 6.958, 6.309], [5.983, 9.693, 6.698], [9.477, 3.661, 4.028], [5.951, 7.756, 10.306], [3.058, 2.019, 0.807], [1.22, 9.025, 1.324], [3.154, 5.276, 4.328]], "O": [[9.734, 3.519, 8.774], [1.394, 2.588, 2.019], [9.402, 0.489, 8.332], [4.354, 3.773, 0.77], [6.861, 6.323, 3.214], [5.204, 9.541, 3.116], [2.26, 0.83, 5.255], [2.317, 3.671, 5.448], [3.91, 7.211, 2.621], [4.231, 0.9, 10.195], [9.444, 0.333, 5.743], [6.871, 0.619, 5.235], [10.149, 3.543, 5.767], [0.261, 0.05, 1.245], [7.729, 2.898, 7.15], [9.598, 2.364, 0.683], [7.341, 4.722, 9.941], [9.776, 6.032, 9.533], [6.633, 3.394, 2.221], [6.912, 1.613, 10.317], [0.769, 4.576, 0.417], [5.307, 6.073, 0.456], [3.365, 1.947, 7.625], [7.459, 0.482, 2.685], [9.478, 1.825, 3.391], [4.361, 1.796, 2.424], [7.929, 8.503, 2.201], [4.822, 2.346, 5.222], [2.13, 7.283, 8.275], [9.397, 6.85, 3.678], [4.17, 8.4, 9.558], [2.751, 6.402, 0.021], [8.589, 5.693, 7.083], [4.413, 10.08, 5.646], [0.921, 5.127, 7.254], [0.089, 4.774, 2.945], [0.747, 7.223, 1.952], [8.588, 6.169, 1.221], [5.844, 0.645, 8.054], [1.602, 0.053, 8.634], [4.78, 4.473, 3.347], [5.784, 7.625, 7.089], [5.445, 3.135, 9.02], [1.653, 2.285, 9.841], [2.097, 8.968, 6.476], [4.439, 5.904, 8.562], [2.574, 4.974, 2.349], [7.577, 7.297, 9.518], [5.908, 9.474, 0.551], [2.658, 9.185, 3.908], [3.175, 9.461, 1.394], [0.78, 8.639, 10.008], [1.356, 6.402, 4.526], [3.7, 6.251, 5.956], [0.947, 2.365, 7.338], [7.843, 9.228, 7.013], [5.958, 5.033, 6.538], [10.311, 8.787, 7.441], [7.723, 4.118, 4.64]], "Si": [[1.246, 4.211, 1.918], [8.286, 6.047, 10.237], [1.009, 3.739, 6.386], [9.253, 9.975, 7.105], [2.002, 1.593, 8.362], [0.325, 6.46, 3.313], [3.789, 8.795, 2.818], [8.167, 6.99, 2.593], [5.566, 1.523, 9.372], [4.98, 6.238, 6.923], [3.367, 7.0, 9.254], [4.98, 3.253, 2.227], [2.832, 9.925, 5.4]]}}, "run_times": ["melt and quench on the learned potential PET-MAD-S 1.6 (with VASP's single points, to correct its pressure), 6 runs (99 to 104 atoms): 6,436 to 7,149 s each on 4 vCPUs (AMD EPYC).", "r²SCAN+rVV10 relaxation in VASP, 6 runs (99 to 104 atoms): 206 to 388 s each on 16 vCPUs (AMD EPYC, Intel Xeon).", "r²SCAN response to a field in VASP, 4 runs (104 atoms): 504 to 1,086 s each on 16 vCPUs (AMD EPYC, Intel Xeon).", "r²SCAN+rVV10 force constants in VASP, 4 runs (104 atoms): 463 to 647 s each on 16 vCPUs (AMD EPYC, Intel Xeon).", "r²SCAN+rVV10 elastic constants in VASP, 6 runs (99 to 104 atoms): 542 to 766 s each on 16 vCPUs (AMD EPYC, Intel Xeon).", "HSE06 levels in VASP, 4 runs (104 atoms): 109 to 184 s each on 16 vCPUs (AMD EPYC, Intel Xeon).", "r²SCAN optical spectrum in VASP, 4 runs (104 atoms): 435 to 548 s each on 16 vCPUs (AMD EPYC, Intel Xeon)."]}